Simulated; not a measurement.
{"formula": "Sc4In2O9", "space_group": "P-3c1", "property": "point defect", "of": {"defect": "interstitial Sc"}, "method": {"name": "r²SCAN supercell at one k-point, searched from several starting structures in PBEsol, corrected for its size, and set against HSE06's band edges", "program": "VASP 6.6.1, with our DFT code for the band edges and the permittivity, and pydefect 0.10.1 for the correction"}, "notes": ["Charges from +3 to +1 were calculated, in a supercell of 120 atoms whose images lie 10.8 Å apart. There, at one mean-value k-point, away from Γ, VASP relaxed seven defect structures with PBEsol, and then, with r²SCAN, the best at each charge that the defect held. A relaxation stops, often at its first step in the second functional, once it is predicted to gain under 4 meV more in the first or 8 meV in the second, and that gain is counted. One that runs out of steps may have up to 50 meV left. The size correction (after Kumagai and Oba) uses a static permittivity of 15.8 to 17.3 by axis.", "Where Sc has a partly filled d or f shell, its levels are less sure, since r²SCAN misplaces such a shell.", "The remaining notes are on the crystal's structure and ground state.", "The gap in r²SCAN is typically 20 to 30% too narrow, by our tests."], "caution": "Some of these results are doubtful; see the notes after them.", "structure": {"cell": {"a": 5.382, "c": 14.412}, "sites": [["Sc", "4d", "1/3", "2/3", 0.022], ["Sc", "4d", "1/3", "2/3", 0.3116], ["In", "4c", 0, 0, 0.1426], ["O", "6f", 0.3069, 0, 0.25], ["O", "12g", 0.0339, 0.3764, 0.9177]], "relaxed_in": "r²SCAN", "starting_structure": "a calculated one from the Alexandria database"}, "values": {"host_band_gap_eV": 5.43, "stable_charges": [3, 2, 1, 0], "further_charges_may_be_stable": true, "transition_levels": [{"charges": "+3/+2", "above_valence_band_eV": 3.79, "below_conduction_band_eV": 1.64}, {"charges": "+2/+1", "above_valence_band_eV": 4.6, "below_conduction_band_eV": 0.83}, {"charges": "+1/0", "above_valence_band_eV": null, "below_conduction_band_eV": null}], "formation_energy_with_fermi_level_at_valence_band_top_eV": {"+3": -5.66, "+2": -1.87, "+1": 2.73, "0": null}, "formation_energy_with_fermi_level_in_mid_gap_eV": 2.48, "growth_for_these_energies": {"favours_the_defect": "most", "chemical_potentials_from_elements_at_0_K_eV": {"Sc": -5.04}, "in_equilibrium_with": ["the phases into which the crystal would decompose, in its place", "solid In₂O₃ from the Materials Project", "solid Sc₂O₃ from the Materials Project", "solid InO from Alexandria"]}, "opposite_growth": {"chemical_potentials_from_elements_at_0_K_eV": {"Sc": -7.99}, "in_equilibrium_with": ["the phases into which the crystal would decompose, in its place", "O₂ gas at 1000 K and 1 bar", "solid Sc₂O₃ from the Materials Project"], "adds_to_formation_energy_eV": 2.95}, "unpaired_electrons": {"+3": 0, "+2": 1, "+1": 0}, "capture_of_a_carrier": {"charge_before": 2, "captures": "hole", "zero_phonon_line_eV": 3.79, "relaxation_energy_eV": 0.84, "mean_phonon_energy_meV": 69, "huang_rhys_factor": 12.1, "classical_barrier_to_nonradiative_capture_eV": 2.59, "emission_peak_if_radiative_eV": 2.95, "emission_width_at_300_K_eV": 0.61}}, "ground_state": {"method": "r²SCAN", "program": "our DFT code", "energy_above_hull_meV_per_atom": 45, "magnetic_order": "none"}, "notes_on_the_results": {"notes": ["Aligned by the mean electrostatic potential, HSE06's valence-band top lies 0.68 eV below r²SCAN's, and its conduction-band bottom 0.30 eV above r²SCAN's, whose gap is 4.44 eV with the supercell's settings. Unless it is said below, a deep level stays put while those edges move, so its depth changes by that edge's shift.", "The level (+1/0) isn't settled: at a charge of 0, its electron might trap itself in so polar a crystal, and no distortion that would trap it was calculated. It isn't known whether the defect can turn negative.", "At a charge of +3, it has 6 O at 2.09 Å. At a charge of +2, with one unpaired electron and 90% of the atoms' spin on three Sc, it has 6 O at 2.14 Å and 2 Sc at 2.51 Å. At a charge of +1, it has 6 O at 2.16 Å and 2 Sc at 2.47 Å.", "These energies put the crystal 45 meV per atom above its competing phases of other formulas, so it is taken as level with them, which narrows the chemical potentials' range or fixes them. From its element at 0 K, whatever else that would form, it costs 5.05 eV less.", "At a charge of +2 the defect can capture a hole from the valence-band top, which frees 3.79 eV. The atoms then move, by 1.5 amu^½ Å in mass-weighted distance, and give 0.84 eV to phonons, so the emission peaks at 2.95 eV. Of that relaxation, 0.29 eV is the correction for the cell's size, mostly for the ions' polarisation beyond it. The motion and its forces are only those within the cell. By the forces that set off that motion, the phonons' mean energy is 69 meV, and so the Huang–Rhys factor is 12. That makes the band 0.57 eV wide at half its height in the cold, and 0.61 eV at 300 K. The two states' parabolas cross 2.6 eV up, which is the classical barrier to capture without light. Any error in HSE06's gap passes into these energies. Stiff modes rule the phonons' mean energy, so the Huang–Rhys factor is a lower bound. The hole is taken from its band's edge, though by this method it first traps itself in this crystal, by 0.41 eV, which would lower the zero-phonon line by as much. In our tests in GaN, this method's emission peaks were 0.15 to 0.9 eV too low.", "These further numbers aren't settled. With a calculated band mass of 0.51 free-electron masses, a hydrogen-like model would bind the electron at a charge of 0 by roughly 0.026 eV.", "These numbers aren't settled, and are only for information. With the Fermi level at the valence-band top, the formation energy came out at 8.13 eV or less at a charge of 0. A bound isn't a run's energy, but that of the next charge with a weakly bound carrier added.", "O₂ is taken as no richer than at 1000 K and 1 bar, and all else is at 0 K. With the Fermi level less than 1.89 eV above the valence-band top its energy is below zero, so it would form until it had pushed the Fermi level back.", "Each charge's spin was chosen at a k-point that splits degenerate levels, and in PBEsol unless another came close there, so a higher one may be the true one. Only its likeliest places were calculated, so a lower one may have been missed. Only the nearest neighbours are listed, so longer bonds may be left out. HSE06 often makes so wide a gap too narrow, by a few tenths of an eV or, in the widest, by over 2 eV, so levels may lie further from one edge or both than is given, and one just inside the true gap may be missed. The edges' error also passes into the formation energies of charged states, and of those with a shallow or localised carrier."], "on_the_method": {"known_error": "This sort of defect wasn't checked systematically, but donors' levels deeper than 0.1 eV were 0.4 eV from measured ones on average, and anion vacancies' 0.6 eV; formation energies were 0.5 eV off for Schottky and Frenkel pairs, nearly all in halides, and a like calculation of neutral oxygen vacancies was 0.8 eV off."}}, "run_times": {"this_property": ["Our DFT code, r²SCAN single point (30 atoms, 36 k-points): 14 s on 4 vCPUs (Intel Xeon).", "Our DFT code, HSE06 single point (30 atoms, 36 k-points): 87 s on 16 vCPUs (AMD EPYC).", "Our DFT code, r²SCAN single point with band energies (30 atoms, 72 k-points, bands at 4 k-points): 19 s on 4 vCPUs (AMD EPYC).", "Our DFT code, r²SCAN DFPT Γ-point phonons, permittivity and Born charges with their ground state (30 atoms, 36 k-points, further k-points of its own for the field's response): 64 s on 16 vCPUs (AMD EPYC).", "pydefect, finite-size charge corrections, 12 runs: 2 to 3 s each on 4 vCPUs, summing to 28 s.", "Its runs, timed or not, include those on the perfect crystal, and any on an element, but not those behind its hull of competing phases."]}}